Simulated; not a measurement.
{"material": "amorphous As₈Se₈₆S₆", "family": "infrared chalcogenide glasses", "design": {"base": "Se", "second": "S", "second_percent": 6, "third": "As", "third_percent": 8, "fourth": null, "fourth_percent": 0}, "nominal_atomic_percent": {"As": 8.0, "S": 6.0, "Se": 86.0}, "method": "One cell of this glass, which learned potentials quenched from the melt and DFT then relaxed. One cell's values scatter about the glass's. The melts were cooled under a load, which was chosen to bring six trial glasses near their measured densities. So fast a quench leaves more disorder than a real glass has, and the composition may really crystallise or unmix. VASP then calculated the cells in r²SCAN+rVV10 at one k-point, without spin. A cell counts as relaxed if no force is over 0.15 eV/Å. A learned potential proposes how the ions follow a strain or a field, and directions in which it slides are pinned. That can leave one cell's modulus a fifth too high. The moduli are Voigt's averages, an upper bound. Neighbours are counted within 0.4 Å of the sum of their covalent radii but not across four-membered rings, and their means are over the atoms. The mean bond length averages each kind of bond's median. The formation energy is from the elements' crystals and molecules, whose runs had their own cutoff and k-meshes, with no correction. The electrons' responses are plain r²SCAN's. The spectrum is of independent electrons on a finer mesh, with the empty bands raised by HSE06's shift. Tauc's line is fitted where α is 100,000 to 400,000 per cm. The index is at 1550 nm, from that spectrum alone. The index leaves out the defects' absorption, below the Tauc gap or under 0.25 eV in r²SCAN. A nearly gapless cell's index can be a fifth from the others'.", "check_against_measurements": {"summary": "Against measurements on chalcogenide films and glasses, this method's mean error, and its root-mean-square error in a change, were: density 3% low and 4% (32 cases, and 1 with no value); Young's modulus 14% low and 20% (32 cases); index 7% high and 11% (18 cases); dielectric constant κ 4% high and 24% (8 cases, and 2 with no value); Tauc gap 22% low and 29% (27 cases). Over amorphous materials of all sorts, they were 1% high and 2% for 50 bond lengths, and 1% high and 13% for 53 coordination numbers. Between like materials the Tauc gap did no better than predicting no change. There were too few cases to judge dielectric constant κ. No formation energy or thermal conductivity was compared.", "properties": {"density": {"bar": "met", "least_change_taken_as_resolved": "10%"}, "Young's modulus": {"bar": "missed, with an error in a change of 20%, against a bar of 13% and 44% for predicting no change", "least_change_taken_as_resolved": "22%"}, "refractive index": {"bar": "missed, with an error in a change of 11%, against a bar of 3.5% and 22% for predicting no change", "least_change_taken_as_resolved": "13%"}, "mean bond length": {"bar": "missed, with an error in a change of 2.7% among films, against a bar of 2% and 22% for predicting no change", "least_change_taken_as_resolved": "4%"}, "mean coordination number": {"bar": "missed, with an error in a change of 13% (15% among films), against a bar of 10% and 69% for predicting no change", "least_change_taken_as_resolved": "17%"}}, "failed": {"Tauc gap, between like materials": "an error in a change of 29%, against a bar of 9% and 24% for predicting no change"}}, "atoms_in_the_cell": {"As": 8, "S": 6, "Se": 86}, "density_g_per_cm3": 4.034, "youngs_modulus_gpa": 12.755, "mean_coordination": 2.1, "mean_bond_length_angstrom": 2.359, "formation_energy_ev_per_atom": 0.074, "static_dielectric_constant": 8.854, "refractive_index": 2.648, "tauc_gap_ev": 1.467, "bulk_modulus_gpa": 10.123, "shear_modulus_gpa": 4.944, "electronic_dielectric_constant": 6.998, "hse06_gap_between_levels_at_gamma_ev": 1.028, "failures": [], "structure_from_the_learned_potential": {"cubic_cell_side_angstrom": 14.579, "positions_angstrom": {"As": [[12.756, 0.229, 3.576], [6.557, 7.045, 7.653], [14.162, 6.887, 0.578], [3.715, 7.675, 1.926], [6.792, 5.363, 14.437], [11.351, 0.695, 11.205], [1.256, 2.203, 11.132], [8.277, 13.804, 12.928]], "S": [[13.909, 2.149, 3.15], [7.646, 6.698, 12.774], [5.203, 6.299, 5.938], [7.829, 3.472, 13.659], [1.046, 13.389, 1.926], [1.716, 3.538, 8.134]], "Se": [[3.134, 6.582, 6.59], [6.497, 9.303, 6.732], [11.79, 8.061, 9.327], [0.825, 11.983, 0.236], [6.857, 2.085, 9.255], [5.859, 8.397, 2.764], [3.55, 1.508, 10.846], [10.709, 13.418, 0.993], [3.347, 5.334, 8.591], [0.472, 9.059, 5.315], [2.862, 12.454, 11.664], [11.256, 12.9, 10.861], [8.068, 2.306, 0.896], [5.093, 7.163, 9.471], [11.481, 6.327, 3.928], [11.598, 7.968, 5.718], [12.896, 3.64, 12.202], [1.513, 10.875, 4.35], [11.614, 4.279, 5.033], [8.433, 6.125, 1.487], [9.685, 9.821, 11.642], [2.948, 1.869, 7.431], [7.243, 1.378, 4.797], [4.579, 12.181, 3.153], [9.729, 4.457, 11.007], [3.904, 5.378, 2.647], [4.413, 10.709, 1.344], [6.98, 6.344, 3.311], [7.397, 12.265, 11.226], [9.843, 7.042, 8.425], [0.777, 0.67, 12.98], [13.822, 3.359, 4.994], [8.266, 9.936, 0.573], [7.779, 10.363, 8.359], [2.855, 14.562, 1.437], [13.29, 3.256, 14.518], [9.528, 9.231, 2.423], [5.53, 2.454, 3.555], [2.923, 6.559, 12.953], [13.594, 9.087, 1.269], [6.289, 11.072, 12.879], [9.971, 14.025, 5.54], [6.06, 0.183, 12.989], [1.92, 12.355, 6.154], [13.497, 5.851, 11.878], [0.558, 14.246, 5.829], [13.333, 2.39, 8.742], [3.494, 4.291, 13.205], [9.861, 11.266, 3.559], [12.447, 14.217, 14.086], [8.133, 3.211, 5.968], [5.397, 13.682, 7.225], [11.798, 0.94, 5.663], [11.286, 8.011, 11.577], [3.268, 10.184, 12.032], [9.013, 1.091, 11.63], [6.723, 13.103, 3.109], [10.055, 10.672, 13.751], [5.196, 12.864, 14.181], [11.769, 6.542, 0.281], [11.149, 1.467, 8.926], [1.294, 9.88, 1.148], [4.453, 3.656, 11.1], [10.753, 0.768, 2.273], [4.546, 7.712, 14.219], [11.445, 4.287, 0.918], [7.549, 5.439, 10.986], [5.888, 1.523, 1.44], [1.826, 4.587, 1.848], [7.299, 14.575, 8.284], [7.86, 11.724, 4.687], [6.363, 3.548, 7.464], [1.851, 1.737, 0.22], [0.911, 5.858, 10.458], [12.835, 12.476, 12.63], [2.153, 1.341, 5.295], [0.087, 0.68, 9.669], [9.968, 10.666, 7.415], [4.546, 11.872, 8.455], [10.194, 4.756, 8.724], [2.467, 12.506, 9.362], [0.699, 8.153, 10.061], [0.073, 5.878, 2.733], [1.095, 9.237, 12.126], [10.5, 12.894, 7.624], [12.771, 9.746, 4.881]]}}, "structure_relaxed_by_dft": {"cubic_cell_side_angstrom": 14.615, "positions_angstrom": {"As": [[12.576, 0.216, 3.475], [7.138, 6.846, 7.498], [14.136, 7.428, 0.785], [3.706, 7.828, 1.861], [6.75, 5.346, 14.141], [11.464, 0.604, 11.242], [1.165, 2.154, 11.234], [8.443, 13.822, 12.74]], "S": [[13.21, 2.373, 2.953], [7.647, 6.657, 12.486], [5.687, 5.893, 5.977], [7.94, 3.501, 13.382], [1.127, 13.783, 1.836], [2.04, 3.259, 7.874]], "Se": [[3.629, 6.372, 6.555], [6.98, 9.072, 6.596], [12.096, 7.91, 9.631], [1.142, 12.434, 0.077], [6.307, 1.462, 9.337], [5.797, 8.428, 2.892], [3.377, 1.321, 11.57], [10.751, 12.808, 1.446], [3.392, 4.928, 8.416], [0.392, 9.166, 4.865], [3.148, 12.553, 11.304], [11.397, 12.81, 11.079], [8.501, 2.333, 0.518], [5.723, 7.131, 9.435], [10.729, 6.044, 4.683], [11.533, 7.919, 5.864], [12.839, 3.998, 11.855], [1.026, 11.299, 4.346], [11.447, 4.032, 5.636], [8.249, 6.204, 1.212], [9.942, 9.47, 11.918], [3.239, 1.455, 7.368], [7.327, 1.337, 4.947], [4.431, 12.54, 3.0], [10.465, 4.306, 11.532], [3.707, 5.523, 2.604], [4.339, 10.899, 1.288], [6.822, 6.294, 3.084], [7.416, 12.164, 11.225], [10.057, 6.892, 9.028], [0.239, 1.054, 13.203], [13.588, 3.406, 4.838], [8.282, 9.999, 0.673], [8.16, 10.075, 8.384], [2.68, 0.635, 1.345], [12.764, 3.634, 14.26], [9.363, 9.203, 2.625], [6.113, 2.723, 3.404], [3.258, 6.726, 12.901], [13.737, 9.733, 1.173], [6.29, 11.151, 12.955], [10.036, 13.863, 5.773], [6.253, 0.251, 12.891], [0.643, 12.614, 6.342], [14.479, 5.814, 12.328], [0.505, 0.15, 5.491], [13.539, 2.186, 8.629], [3.424, 4.423, 13.26], [9.651, 11.157, 3.911], [12.084, 14.062, 14.425], [8.226, 2.913, 6.437], [5.227, 13.391, 6.819], [11.943, 0.646, 5.773], [11.849, 7.97, 11.971], [3.274, 10.334, 12.097], [9.079, 0.883, 11.139], [6.644, 13.198, 3.107], [10.001, 10.758, 13.839], [5.278, 13.098, 14.113], [11.735, 7.298, 0.516], [11.331, 1.356, 8.945], [1.61, 10.382, 1.117], [4.502, 3.373, 11.327], [10.33, 0.213, 2.515], [4.817, 7.825, 14.296], [11.103, 4.991, 0.505], [6.889, 5.522, 10.725], [6.399, 1.591, 1.396], [1.509, 4.966, 1.897], [7.007, 14.214, 8.142], [7.588, 11.804, 4.833], [6.348, 3.291, 7.771], [1.237, 2.233, 0.345], [1.012, 6.317, 10.395], [12.949, 12.565, 12.877], [2.682, 1.046, 5.138], [0.215, 0.546, 9.705], [10.367, 10.558, 7.693], [4.325, 11.52, 7.908], [10.502, 4.573, 9.214], [2.455, 12.317, 9.076], [0.659, 8.654, 10.018], [14.451, 6.283, 2.905], [1.024, 9.601, 12.124], [10.525, 12.863, 7.897], [12.713, 9.004, 4.108]]}}, "run_times": ["melt and quench on a learned NEP in LAMMPS, and an anneal on PET-MAD-S 1.6, 6 runs (100 atoms): 894 to 1,163 s each on 4 vCPUs (AMD EPYC).", "r²SCAN+rVV10 relaxation in VASP, 6 runs (100 atoms): 941 to 3,043 s each on 16 vCPUs (AMD EPYC, Intel Xeon).", "r²SCAN response to a field in VASP, 3 runs (100 atoms): 1,777 to 6,928 s each on 16 vCPUs (AMD EPYC, Intel Xeon).", "r²SCAN+rVV10 force constants in VASP, 2 runs (100 atoms): 632 to 908 s each on 16 vCPUs (AMD EPYC).", "r²SCAN+rVV10 elastic constants in VASP, 5 runs (100 atoms): 1,311 to 2,157 s each on 16 vCPUs (AMD EPYC).", "HSE06 levels in VASP, 4 runs (100 atoms): 185 to 511 s each on 16 vCPUs (AMD EPYC, Intel Xeon).", "r²SCAN optical spectrum in VASP, 4 runs (100 atoms): 743 to 900 s each on 16 vCPUs (AMD EPYC).", "r²SCAN response to a field in VASP, with no result: 116 s on 16 vCPUs (Intel Xeon).", "r²SCAN+rVV10 force constants in VASP, with no result: 359 s on 16 vCPUs (AMD EPYC).", "r²SCAN+rVV10 elastic constants in VASP, with no result: 303 s on 16 vCPUs (AMD EPYC)."]}